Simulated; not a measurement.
{"material": "Pnma TiSi(110) on Pm-3m YPt₃(110)", "family": "joints between two conductors", "design": {"substrate": "YPt3", "film": "TiSi", "fit": 1}, "method": "One abrupt interface between two stoichiometric slabs in vacuum, at 0 K, with the film strained to the substrate. Indices are on the axes of each space group's standard setting. Each crystal was relaxed beforehand in r²SCAN+rVV10 in VASP. The learned potential PET-MAD ranked its faces and endings, and with D3 chose the arrangement, and but for magnetic metals and some other magnets set the film's thinning and inner displacements and each slab's far face, which DFT holds as they are. r²SCAN+rVV10 in our DFT code (PAW, 480 eV, dipole correction) relaxed up to 6 Å on each side of the interface, and the same atoms of each slab alone, for up to three pairs of endings. The values are those of the pair with the highest work of separation less the cost of its two cuts, which is the potential's less what the bare slabs gain in DFT.", "check_against_measurements": {"summary": "The works were compared with published values for 30 pairs. The 6 pairs of solid elements, whose values rest on estimated surface energies, were 0.27 J/m² off (root mean square), but the 24 of a metal on a carbide, nitride or boride, mostly measured as liquid drops and then raised by 28% (the median by which the solid metals' calculated surface energies exceed their liquids' measured surface tensions), were 1.3 J/m² too high on average, and their differences hardly beat predicting none (1.15 against 1.26 J/m²). The work functions of 41 faces, nearly all of elements, were 0.31 eV off, and 0.11 eV too low on average. Works between other compounds, and the distance, are unchecked. About a fifth of the library was added after this comparison: most of its magnets, ordered alloys and semimetals, every crystal of over 24 atoms, and those with Pr, Nd or a noble gas.", "properties": {"work of separation": {"bar": "missed, with an error in a change of 1.18 J/m², against a bar of 0.45 and 1.44 for predicting no change", "least_change_taken_as_resolved": "1.45 J/m²"}, "contact potential": {"bar": "missed, with an error in a change of 0.41 eV, against a bar of 0.30 and 0.82 for predicting no change", "least_change_taken_as_resolved": "0.45 eV"}}}, "warnings": ["Nothing tests whether the two crystals would react, or whether this interface could be grown. Other faces, endings or oxygen contents can give very different values."], "substrate": {"formula": "YPt3", "space_group": "Pm-3m", "lattice_lengths_A": [4.088, 4.088, 4.088], "face": "(110)", "cells_in_the_ending": 1, "outer_planes_before_relaxing": "Pt₂, YPt at 1.4 Å, Pt₂ at 2.9 Å", "bare_work_function_eV": 4.88}, "film": {"formula": "TiSi", "space_group": "Pnma", "lattice_lengths_A": [6.5, 3.627, 4.988], "face": "(110)", "cells_in_the_ending": 1, "outer_planes_before_relaxing": "Ti, Si₂ at 0.6 Å, Ti at 1.1 Å, Ti at 1.6 Å", "note": "The lattice lengths are the unstrained crystal's, and the bare levels the strained film's.", "bare_work_function_eV": 4.07}, "fit": "2 cells of TiSi(110) on 3 of YPt₃(110), with [1-10] along [1-11], in 70.9 Å² and 112 atoms; the film is strained by +0.4% and −4.9% in the plane and +1.1% along its normal", "values": {"work_of_separation_J_per_m2": 4.24, "shortest_distance_across_A": 2.25, "contact_potential_eV": -0.81}, "standard_errors": {}, "definitions": {"work_of_separation_J_per_m2": "The energy to part the interface into two relaxed slabs, with the film still strained.", "shortest_distance_across_A": "The shortest distance between an atom of the substrate and one of the film.", "contact_potential_eV": "The film's work function less the substrate's, on the bare faces that join."}, "search": ["the learned potential PET-MAD, with D3's dispersion, relaxed 128 placings of 6 pairs of endings, and has a work of separation of 4.51 J/m² for this one", "YPt₃ ends, before relaxing and in one cell of its face, in Pt₂, YPt at 1.4 Å, Pt₂ at 2.9 Å", "TiSi ends, before relaxing and in one cell of its face, in Ti, Si₂ at 0.6 Å, Ti at 1.1 Å, Ti at 1.6 Å"], "other_endings": ["in the same DFT with TiSi ending in Si, Ti at 0.4 Å, Ti at 0.9 Å, Si₂ at 1.4 Å, which ranks 0.17 J/m² behind: contact potential −0.54 eV and work of separation 4.16 J/m² (its joined cell's furthest atom, of Si, moved 1.79 Å; less sure, for a rearranged joined cell)", "in the same DFT with YPt₃ ending in Pt, YPt at 1.4 Å, Pt₂ at 2.9 Å and TiSi ending in Si, Ti at 0.4 Å, Ti at 0.9 Å, Si₂ at 1.4 Å, which ranks 0.84 J/m² behind: contact potential −0.18 eV and work of separation 3.53 J/m² (its joined cell's furthest atom, of Si, moved 2.03 Å; less sure, for a rearranged joined cell and a rearranged bare slab)"], "bonding": "shortest distance across 2.25 Å (Si–Pt, the film's atom first); contacts within 1.17 times their covalent radii and 0.7 Å of both atoms' shortest: Si–Pt 11.3 per nm² at 2.25–2.70 Å, Ti–Pt 18.3 per nm² at 2.63–2.94 Å, Ti–Y 1.4 per nm² at 3.08 Å", "structure": {"cell_A": [[4.088, 5.782, 0.0], [-8.176, 5.782, 0.0], [0.0, 0.0, 38.4]], "symbols": "Y Pt Pt Pt Y Pt Pt Pt Y Pt Pt Pt Y Pt Pt Pt Y Pt Pt Pt Y Pt Pt Pt Y Pt Pt Pt Y Pt Pt Pt Y Pt Pt Pt Y Pt Pt Pt Y Pt Pt Pt Y Pt Pt Pt Ti Si Si Ti Ti Si Si Ti Ti Si Si Ti Ti Si Si Ti Ti Si Si Ti Ti Si Si Ti Ti Si Si Ti Ti Si Si Ti Ti Si Si Ti Ti Si Si Ti Ti Si Si Ti Ti Si Si Ti Ti Si Si Ti Ti Si Si Ti Ti Si Si Ti Ti Si Si Ti", "substrate_atoms": 48, "positions_from_the_learned_potential_A": [[-4.09, 5.79, 7.51], [-4.09, 8.67, 7.72], [-2.05, 7.2, 8.86], [-6.13, 4.36, 8.86], [-4.09, 8.68, 10.45], [-4.09, 5.79, 10.35], [-6.13, 4.35, 11.87], [-2.04, 7.22, 11.87], [-4.09, 5.78, 13.28], [-4.07, 8.67, 13.36], [-2.05, 7.21, 14.83], [-2.06, 10.1, 14.77], [-4.07, 8.66, 16.36], [-4.0, 5.8, 16.25], [-6.15, 4.56, 17.54], [-1.88, 7.05, 17.96], [4.08, 5.79, 7.51], [0.0, 2.89, 7.72], [-6.13, 7.2, 8.86], [2.04, 4.36, 8.86], [-0.0, 2.89, 10.45], [0.0, 0.0, 10.35], [2.04, 4.35, 11.87], [-6.13, 7.22, 11.87], [-8.17, 5.79, 13.3], [0.01, 2.9, 13.26], [-6.07, 7.25, 14.73], [2.1, 4.34, 14.78], [0.05, 2.94, 16.01], [4.04, 5.77, 16.18], [2.08, 4.39, 17.96], [-6.28, 7.16, 17.52], [-0.01, 5.79, 7.51], [0.0, 8.67, 7.72], [2.04, 7.2, 8.86], [-2.04, 4.36, 8.86], [-4.09, 2.89, 10.45], [0.0, 5.79, 10.35], [-2.04, 4.35, 11.87], [2.04, 7.22, 11.87], [-0.01, 5.78, 13.34], [-0.04, 8.67, 13.34], [2.02, 7.24, 14.74], [-2.08, 4.31, 14.73], [-0.08, 8.65, 16.27], [0.09, 5.77, 16.3], [-2.02, 4.29, 17.5], [-1.96, 1.49, 17.52], [-3.38, 8.68, 30.89], [-1.75, 6.66, 30.81], [-6.17, 4.98, 30.63], [-0.38, 8.7, 29.97], [-5.96, 7.29, 29.47], [-4.21, 5.35, 29.39], [-4.56, 9.21, 28.81], [-2.93, 7.26, 28.42], [-2.4, 10.19, 28.0], [-0.82, 8.25, 27.53], [-5.16, 6.35, 27.28], [-3.46, 4.35, 26.89], [-4.96, 8.69, 26.36], [-3.24, 6.66, 25.96], [-3.52, 10.61, 25.7], [-1.93, 8.65, 25.28], [-5.51, 5.8, 24.8], [-3.91, 3.85, 24.36], [-4.2, 7.78, 24.11], [-2.48, 5.75, 23.65], [-3.97, 10.11, 23.22], [-2.27, 8.13, 22.84], [-6.61, 6.17, 22.5], [-5.01, 4.23, 21.99], [-4.47, 7.17, 21.66], [-2.89, 5.2, 21.14], [-3.19, 9.16, 20.83], [-1.47, 7.16, 20.73], [-6.95, 5.76, 19.97], [-1.28, 9.18, 19.33], [-5.34, 8.0, 19.39], [-4.02, 5.67, 18.87], [0.71, 5.79, 30.89], [2.34, 3.77, 30.81], [-2.08, 2.09, 30.63], [3.71, 5.81, 29.97], [-1.87, 4.4, 29.47], [-0.12, 2.46, 29.39], [-0.48, 6.32, 28.81], [1.15, 4.37, 28.42], [1.69, 7.3, 28.0], [3.27, 5.36, 27.53], [-1.07, 3.46, 27.28], [0.62, 1.46, 26.89], [-0.87, 5.8, 26.36], [0.85, 3.76, 25.96], [0.57, 7.72, 25.7], [2.16, 5.76, 25.28], [-1.42, 2.91, 24.8], [0.19, 0.96, 24.37], [-0.11, 4.9, 24.12], [1.62, 2.86, 23.68], [0.11, 7.21, 23.23], [1.82, 5.24, 22.85], [-2.54, 3.29, 22.47], [-0.91, 1.36, 22.05], [-0.39, 4.29, 21.68], [1.23, 2.32, 21.22], [0.9, 6.28, 20.85], [2.61, 4.28, 20.73], [-2.87, 2.86, 19.89], [2.86, 6.38, 19.47], [-1.15, 5.09, 19.42], [0.09, 2.8, 19.07]], "relaxed_positions_A": [[-4.09, 5.79, 7.51], [-4.09, 8.67, 7.72], [-2.05, 7.2, 8.86], [-6.13, 4.36, 8.86], [-4.09, 8.68, 10.45], [-4.09, 5.79, 10.35], [-6.13, 4.35, 11.87], [-2.04, 7.22, 11.87], [-4.08, 5.79, 13.26], [-4.06, 8.68, 13.38], [-2.05, 7.22, 14.82], [-2.04, 10.12, 14.78], [-4.06, 8.69, 16.34], [-3.98, 5.82, 16.23], [-6.12, 4.59, 17.54], [-1.87, 7.06, 17.98], [4.08, 5.79, 7.51], [0.0, 2.89, 7.72], [-6.13, 7.2, 8.86], [2.04, 4.36, 8.86], [-0.0, 2.89, 10.45], [0.0, 0.0, 10.35], [2.04, 4.35, 11.87], [-6.13, 7.22, 11.87], [-8.16, 5.79, 13.29], [0.01, 2.9, 13.28], [-6.05, 7.25, 14.75], [2.12, 4.36, 14.78], [0.06, 2.96, 16.01], [4.05, 5.79, 16.17], [2.08, 4.38, 17.95], [-6.27, 7.19, 17.51], [-0.01, 5.79, 7.51], [0.0, 8.67, 7.72], [2.04, 7.2, 8.86], [-2.04, 4.36, 8.86], [-4.09, 2.89, 10.45], [0.0, 5.79, 10.35], [-2.04, 4.35, 11.87], [2.04, 7.22, 11.87], [0.0, 5.78, 13.33], [-0.03, 8.67, 13.35], [2.03, 7.25, 14.75], [-2.08, 4.33, 14.73], [-0.07, 8.65, 16.24], [0.07, 5.79, 16.26], [-2.02, 4.29, 17.49], [-1.95, 1.52, 17.52], [-3.45, 8.63, 30.94], [-1.82, 6.61, 30.85], [-6.23, 4.94, 30.67], [-0.45, 8.65, 30.01], [-6.03, 7.24, 29.52], [-4.28, 5.3, 29.43], [-4.63, 9.17, 28.86], [-3.0, 7.21, 28.47], [-2.47, 10.14, 28.04], [-0.88, 8.2, 27.58], [-5.22, 6.3, 27.33], [-3.53, 4.3, 26.94], [-5.03, 8.64, 26.4], [-3.31, 6.61, 26.0], [-3.59, 10.56, 25.74], [-1.99, 8.6, 25.32], [-5.57, 5.76, 24.84], [-3.96, 3.81, 24.39], [-4.25, 7.75, 24.14], [-2.53, 5.72, 23.67], [-4.02, 10.08, 23.24], [-2.32, 8.11, 22.85], [-6.64, 6.16, 22.52], [-5.04, 4.23, 22.02], [-4.51, 7.16, 21.66], [-2.91, 5.19, 21.14], [-3.23, 9.16, 20.85], [-1.5, 7.15, 20.72], [-6.98, 5.75, 19.98], [-1.32, 9.18, 19.33], [-5.33, 8.0, 19.39], [-3.99, 5.67, 18.85], [0.64, 5.74, 30.94], [2.27, 3.72, 30.85], [-2.14, 2.04, 30.67], [3.64, 5.76, 30.01], [-1.94, 4.35, 29.52], [-0.19, 2.41, 29.43], [-0.54, 6.27, 28.86], [1.09, 4.32, 28.47], [1.62, 7.25, 28.04], [3.2, 5.31, 27.58], [-1.13, 3.41, 27.33], [0.56, 1.41, 26.94], [-0.94, 5.75, 26.4], [0.78, 3.72, 26.0], [0.5, 7.67, 25.74], [2.09, 5.71, 25.32], [-1.48, 2.86, 24.84], [0.13, 0.92, 24.4], [-0.17, 4.86, 24.15], [1.57, 2.83, 23.71], [0.07, 7.19, 23.24], [1.77, 5.21, 22.86], [-2.58, 3.28, 22.49], [-0.94, 1.35, 22.06], [-0.43, 4.28, 21.69], [1.21, 2.31, 21.24], [0.87, 6.28, 20.86], [2.58, 4.27, 20.74], [-2.88, 2.84, 19.9], [2.82, 6.35, 19.47], [-1.13, 5.08, 19.41], [0.1, 2.77, 19.08]], "largest_force_eV_per_A": 0.022}, "run_times": ["structure search with the learned potential PET-MAD and D3 (112 atoms): 534 s on 16 vCPUs (AMD EPYC).", "r²SCAN+rVV10 relaxation of a slab in our DFT code, 7 runs (48 to 112 atoms): 45 to 275 s each on 16 vCPUs (AMD EPYC, Intel Xeon).", "r²SCAN+rVV10 single point of a slab in our DFT code, 7 runs (48 to 112 atoms): 58 to 560 s each on 16 vCPUs (AMD EPYC, Intel Xeon)."]}